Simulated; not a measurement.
{"formula": "Na3Y3MoO8", "space_group": "C2/m", "property": "relaxed structure and formation energy", "method": {"name": "r²SCAN+U (U = 2.7 eV on Mo)", "program": "our DFT code", "known_error": "On oxides and halides with a U in our tests, it missed measured formation enthalpies by 0.03 eV per atom and volumes by 1% on average. Its competing phases and elements may have used any of our builds. Put on one zero, their energies agreed within 0.13 meV per atom in nine of ten, but about one magnetic run in fifty ended in another state."}, "notes": ["A learned potential took the relaxation's first steps, and DFT finished it. No distortion of lower symmetry was looked for, except any that an order of spins or orbitals brings, so the crystal may be unstable against one.", "The hull is built from a list of measured and predicted phases of these elements, in the same method. Most of those were relaxed by a learned potential and then loosely by DFT, which in a few left the potential's cell as it was.", "The energies of the metals with a U, and of O₂, F₂ and Cl₂, each have a shift that is fitted to measured formation enthalpies.", "A label such as Na1 counts that element's sites, in the structure's order.", "The formation energy is relative to bcc Na, hcp Y (ferromagnetic in r²SCAN, unlike the real metal; the moments lower that metal by about 40 meV per Y atom), Mo's fitted energy and O₂'s fitted energy.", "Our list of phases has no other structure of this formula, so none was compared.", "In r²SCAN+U, our DFT code puts Mo₂O₃, of which our lists have no measured sample, 0.2 eV per Mo below a mixture of Mo and MoO₂, with the metal at its fitted energy. VASP, whose U acts on other orbitals, puts it 0.1 eV above. So the energy of a reaction in which trivalent Mo changes its valence is unsure by a few tenths of an eV per Mo, which can bear on the energy above the hull. The U also works against Mo–Mo bonds, and removes the pairs of MoO₂'s measured structure.", "Its gap is called direct or indirect in the zone of the magnetic cell, which is twice as large as the crystal's primitive cell and folds its bands.", "The gap in r²SCAN+U may be too narrow, but a U on Mo or W can also open a gap in a crystal that is really a metal.", "r²SCAN+U can choose the wrong magnetic order, or give one to a crystal that really has none.", "With a U, an order of the d orbitals can distort a crystal far more than it really does."], "caution": "Some of these results are doubtful; see the notes after them.", "structure": {"cell": {"a": 11.633, "b": 6.666, "c": 6.672, "beta": 124.95}, "sites": [["Na", "2a", 0, 0, 0], ["Na", "4f", 0.25, 0.25, 0.5], ["Y", "2d", 0, 0.5, 0.5], ["Y", "4e", 0.25, 0.25, 0], ["Mo", "2c", 0, 0, 0.5], ["O", "4i", 0.2241, 0, 0.7461], ["O", "4i", 0.2645, 0, 0.2405], ["O", "8j", 0.0102, 0.2263, 0.7179]], "relaxed_in": "r²SCAN+U (U = 2.7 eV on Mo)", "before_relaxation": {"source": "a calculated one from the Alexandria database", "space_group": "R-3m", "cell": {"a": 6.761, "c": 16.731}, "sites": [["Na", "9d", 0.5, 0, 0.5], ["Y", "9e", 0.5, 0, 0], ["Mo", "3a", 0, 0, 0], ["O", "6c", 0, 0, 0.2635], ["O", "18h", 0.1538, 0.8462, 0.0661]]}}, "values": {"formation_energy_eV_per_atom": -2.889, "energy_above_hull_meV_per_atom": 69, "band_gap_eV": 1.65, "gap_is_direct": false, "least_direct_gap_eV": 1.67, "density_g_per_cm3": 4.38, "volume_Å3_per_atom": 14.14, "magnetic_order": "antiferromagnetic", "kind_of_order_is_decided_in_this_method": true, "net_moment_μB_per_formula_unit": 0.0, "dimensions_of_bonding": 3, "is_polar": false, "nearest_neighbours_Å": {"Mo–O": 2.05, "Y–O": 2.25, "Na–O": 2.47}, "neighbours": {"Na1 and Na2": "6 O at 2.47 to 2.53 Å [NaO₆ octahedron, angles 75 to 105°]", "Y1 and Y2": "6 O at 2.25 to 2.31 Å [YO₆ octahedron, angles 75 to 105°]", "Mo": "6 O (4 at 2.05 and 2 at 2.14 Å) [MoO₆ octahedron, angles 85 to 95°]", "O1 and O3": "1 Mo at 2.05 to 2.14 Å, 2 Y at 2.27 to 2.31 Å and 2 Na at 2.47 to 2.50 Å", "O2": "3 Y at 2.25 Å and 3 Na (2 at 2.48 and 1 at 2.53 Å)"}, "shortest_distances_of_other_pairs_Å": {"Na–Na": 3.33, "Y–Y": 3.33, "Y–Mo": 3.33, "Na–Y": 3.34, "Na–Mo": 3.34}, "lowest_mixture_of_other_formulas": [{"formula": "NaYO2", "space_group": "C2/c", "share_of_atoms": 0.444, "formation_energy_eV_per_atom": -3.127, "structure_is_from": "the Materials Project"}, {"formula": "Y2O3", "space_group": "Ia-3", "share_of_atoms": 0.222, "formation_energy_eV_per_atom": -3.96, "structure_is_from": "the Materials Project"}, {"formula": "NaMoO2", "space_group": "R-3m", "share_of_atoms": 0.178, "formation_energy_eV_per_atom": -1.982, "structure_is_from": "the Materials Project"}, {"formula": "Na2MoO4", "space_group": "Fd-3m", "share_of_atoms": 0.156, "formation_energy_eV_per_atom": -2.158, "structure_is_from": "the Materials Project"}], "energy_above_that_mixture_meV_per_atom": 69}, "notes_on_the_results": {"notes": ["The crystal's structure is within 0.1 Å of space group R-3m.", "The crystal's relaxation began in space group R-3m with 15 atoms in the primitive cell, and didn't keep that symmetry.", "Through its 6 O, each Na shares edges with 4 Na, 4 Y and 2 Mo, and corners with 6 Y. Through its 6 O, each Y shares edges with 4 Na, 4 Y and 2 Mo, and corners with 6 Na. Through its 6 O, Mo shares edges with 6 Na and 6 Y.", "Occupations of the d shells' natural orbitals, out of 1 for each spin, with U = 2.7 eV on Mo: Mo, majority 0.98 × 2, 0.38, 0.34, 0.26 and minority 0.34, 0.32, 0.21, 0.17, 0.16.", "The electrons with a U may settle in several states, and this is the lowest that a search found in this cell. The orbitals with a U have less symmetry than the starting structure, and the atoms were free to follow."]}, "run_times": {"relaxation_and_ground_state": ["The learned potential PET-MAD, first guess at the structure, which DFT may not use (15 atoms): 13 s on 4 vCPUs (AMD EPYC).", "Our DFT code, r²SCAN+U single point, 15 runs: from 6 s (15 atoms, 3×3×3 k-mesh, light settings) to 61 s (15 atoms, 48 k-points, spin-polarised) on 4 vCPUs (Intel Xeon), summing to 6.4 min.", "Our DFT code, r²SCAN+U single point, 3 runs (30 atoms, spin-polarised): from 13 s (16 k-points, light settings) to 54 s (100 k-points) on 16 vCPUs (Intel Xeon), summing to 85 s.", "Our DFT code, r²SCAN+U search for the lowest filling of the orbitals, 3 runs (spin-polarised, light settings): from 57 s (30 atoms, 8 k-points) to 2.6 min (15 atoms, 16 k-points) on 4 vCPUs (Intel Xeon), summing to 5.9 min.", "Our DFT code, r²SCAN+U relaxation, 4 runs (15 atoms, spin-polarised): from 9 s (48 k-points, 3 steps) to 30 s (200 k-points, 2 steps) on 16 vCPUs (Intel Xeon), summing to 70 s.", "Our DFT code, r²SCAN+U single point with band energies, 2 runs (30 atoms, 100 k-points, spin-polarised): 68 s (bands at 32 k-points) and 74 s (bands at 64 k-points) on 16 vCPUs (Intel Xeon).", "Together these used 2.2 vCPU-hours."]}}